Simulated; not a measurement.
{"formula": "Ba2MgGa2P4", "space_group": "C2/m", "property": "Seebeck coefficient against doping and temperature", "of": {"carriers": "holes"}, "method": {"name": "Boltzmann equation at a constant relaxation time, on HSE06's bands with spin–orbit coupling, as our own script fitted them to its levels and r²SCAN's", "program": "Our DFT code and BoltzTraP2 26.3.1", "known_error": "In our tests on 16 doped crystals with gaps under 1 eV in r²SCAN, it missed 66 measured coefficients by 20 μV/K in the median, and nine in ten by under 70."}, "notes": ["BoltzTraP2 interpolated the bands from 527 k-points that symmetry leaves distinct, and misses further points near the edges by about 1 meV.", "Each mass is that of one parabolic band with as many holes and the same conductivity or Seebeck coefficient. Those are of the holes alone, and count the undoped crystal's own among them.", "While one sign of carrier conducts, the coefficient depends on how the relaxation time changes with energy, and not on its length. The second set of values has scattering in proportion to the density of states, which in doped crystals missed measurements by more, nearly always falling short, and sometimes had the wrong sign.", "The highest power factor is sought among the dopings of 10¹⁷ to 10²¹ per cm³ that give the coefficient the carriers' own sign, and leave the Fermi level within 0.5 eV of the gap.", "Doping only moves the Fermi level in the static crystal's bands, which is crude at 10²¹ per cm³. Phonon drag and polarons are left out, and whether the crystal can be so doped or so heated isn't calculated."], "caution": "Some of these results are doubtful; see the notes after them.", "structure": {"cell": {"a": 15.57, "b": 3.944, "c": 7.37, "beta": 108.85}, "sites": [["Ba", "4i", 0.1223, 0, 0.5443], ["Mg", "2a", 0, 0, 0], ["Ga", "4i", 0.3335, 0, 0.0152], ["P", "4i", 0.214, 0, 0.1839], ["P", "4i", 0.4794, 0, 0.2307]], "relaxed_in": "r²SCAN", "starting_structure": "a calculated one from the Alexandria database"}, "values": {"net_doping_per_cm3": [1e+18, 1e+19, 1e+20, 1e+21], "seebeck_coefficient_microvolt_per_K": {"300 K": [617, 419, 223, 55], "600 K": [681, 485, 287, 100], "900 K": [227, 508, 325, 134]}, "seebeck_coefficient_with_scattering_by_density_of_states_microvolt_per_K": {"300 K": [584, 387, 201, 39], "600 K": [654, 460, 263, 76], "900 K": [-55, 463, 298, 106]}, "seebeck_coefficient_by_axis_microvolt_per_K": {"best conducting": {"300 K": [618, 420, 224, 56], "600 K": [683, 485, 287, 98], "900 K": [604, 517, 321, 125]}, "second": {"300 K": [611, 412, 215, 44], "600 K": [667, 472, 274, 86], "900 K": [-546, 486, 311, 246]}, "third": {"300 K": [603, 405, 210, 51], "600 K": [669, 500, 306, 172], "900 K": [83, 398, 406, 121]}}, "conductivity_over_relaxation_time_1e18_per_ohm_m_s": {"300 K": [0.043, 0.43, 4.3, 39], "600 K": [0.041, 0.41, 4.0, 37], "900 K": [0.084, 0.39, 3.8, 35]}, "conductivity_over_relaxation_time_by_axis_1e18_per_ohm_m_s": {"best conducting": {"300 K": [0.11, 1.1, 11, 110], "600 K": [0.11, 1.1, 11, 100], "900 K": [0.16, 1.0, 10, 90]}, "second": {"300 K": [0.0093, 0.093, 0.92, 7.1], "600 K": [0.0082, 0.082, 0.81, 6.6], "900 K": [0.074, 0.074, 0.71, 7.2]}, "third": {"300 K": [0.0058, 0.058, 0.56, 4.2], "600 K": [0.0053, 0.052, 0.52, 5.2], "900 K": [0.019, 0.071, 0.61, 5.9]}}, "undoped_seebeck_coefficient_microvolt_per_K": {"600 K": -154, "900 K": -102}, "undoped_seebeck_coefficient_with_scattering_by_density_of_states_microvolt_per_K": {"600 K": -484, "900 K": -336}, "undoped_seebeck_coefficient_by_axis_microvolt_per_K": {"best conducting": {"600 K": -882, "900 K": -615}, "second": {"600 K": 643, "900 K": 514}, "third": {"600 K": -332, "900 K": -208}}, "undoped_conductivity_over_relaxation_time_1e18_per_ohm_m_s": {"600 K": 0.0024, "900 K": 0.08}, "undoped_conductivity_over_relaxation_time_by_axis_1e18_per_ohm_m_s": {"best conducting": {"600 K": 0.0034, "900 K": 0.12}, "second": {"600 K": 0.0032, "900 K": 0.1}, "third": {"600 K": 0.00073, "900 K": 0.021}}, "undoped_carriers_of_each_sign_per_cm3": {"600 K": 2.4e+16, "900 K": 8.6e+17}, "fermi_level_below_the_valence_band_top_eV": {"300 K": [-0.12, -0.06, 0.01, 0.14], "600 K": [-0.29, -0.17, -0.05, 0.13], "900 K": [-0.45, -0.3, -0.12, 0.11]}, "conductivity_mass_in_electron_masses": {"300 K": [0.66, 0.66, 0.66, 0.71], "600 K": [0.69, 0.69, 0.7, 0.76], "900 K": [0.74, 0.74, 0.75, 0.82]}, "seebeck_mass_in_electron_masses": {"300 K": [2.6, 2.6, 2.5, 1.9], "600 K": [2.2, 2.2, 2.1, 1.8], "900 K": [1.9, 1.9, 1.9, 1.7]}, "highest_power_factor_over_relaxation_time_1e10_W_per_m_K2_s": {"300 K": 23, "600 K": 46, "900 K": 65}, "doping_at_that_power_factor_per_cm3": {"300 K": 2e+20, "600 K": 4e+20, "900 K": 6e+20}, "seebeck_coefficient_at_that_power_factor_microvolt_per_K": {"300 K": 163, "600 K": 168, "900 K": 173}, "gap_of_these_bands_eV": 0.91}, "ground_state": {"method": "r²SCAN", "program": "our DFT code", "energy_above_hull_meV_per_atom": 72, "magnetic_order": "none"}, "repeats": [{"of": "Boltzmann transport at a constant relaxation time", "report": ["VASP repeated HSE06, without spin–orbit coupling and on a coarser k-mesh, at 42 of the fit's k-points, chiefly those near the carriers' band edges. Its levels near the edges there differ from our DFT code's by up to 8 meV, and the fit was made again with those differences added. What the finer mesh and the coupling do to the bands is still our DFT code's, and is unchecked. The interpolation, the sums and what is assumed of the scattering are the same for both codes.", "The bands then have a gap of 0.91 eV.", "At the same dopings, the Seebeck coefficients in μV/K are 617, 419, 223 and 55 at 300 K; 681, 485, 287 and 101 at 600 K; 224, 507, 325 and 134 at 900 K.", "Undoped, the coefficient is −154 at 600 K; −101 at 900 K.", "The doped conductivities over the relaxation time, in 10¹⁸/(Ω m s), are 0.043, 0.43, 4.3 and 39 at 300 K; 0.041, 0.41, 4.0 and 37 at 600 K; 0.085, 0.39, 3.8 and 35 at 900 K."], "run_times": {"this_calculation": ["Our DFT code, HSE06 single point with band energies, 7 runs (9 atoms, 15 k-points, bands at 6 k-points): 9 to 16 s each on 16 vCPUs (Intel Xeon), summing to 81 s.", "BoltzTraP2, band interpolation and Boltzmann transport (9 atoms, 8 bands, 527 irreducible k-points): 5 s on 4 vCPUs (AMD EPYC).", "BoltzTraP2, band interpolation and search for valleys (9 atoms, 8 bands, 527 irreducible k-points): 4 s on 4 vCPUs (AMD EPYC)."]}}], "notes_on_the_results": {"notes": ["The bands are r²SCAN's, corrected by a fit to HSE06's own levels at 46 k-points. Near the edges the fit misses a point that is left out of it by about 4 meV, on average.", "The bands have a gap of 0.91 eV, against a gap of 0.54 eV in r²SCAN with spin–orbit coupling. HSE06 was made self-consistent on a thin k-mesh, which can widen a narrow gap by about 0.05 eV.", "Within 0.3 eV of their top, the valence bands have maxima at a point near k = (0, 0.31, 0) (2 valleys) and at the zone-boundary point k = (1, 0, −0.5) (one valley, 0.22 eV lower). Here k is in the reciprocal axes of the conventional cell. Valleys with a barrier of under 15 meV between them count as one.", "The undoped crystal's own electrons and holes change the coefficient by 10 μV/K or more up to 10¹⁹ per cm³ at 900 K, and the second set's often at heavier doping and lower temperature too. Those values hang on the gap, and on giving electrons and holes the same relaxation time.", "The undoped values hang on the gap, and the coefficient above all on the assumption that electrons and holes have the same relaxation time. At 600 K they hold only for a perfect crystal, since a real one's defects can outnumber so few carriers. At 300 K the gap is too wide for the sums to give them.", "The values without an axis are for grains of all orientations side by side. In so low a symmetry the axes are the conductivity's principal ones, which are found anew at each doping and temperature. It can conduct under 5% as well along the third as it does at best, so the coefficient there is of little use, and a few carriers of the other sign can set it.", "The remaining notes are on the crystal's structure and ground state.", "At its size, the gap in r²SCAN is typically 20 to 40% too narrow, by our tests, and can be under half the real one."]}, "run_times": {"this_property": ["Our DFT code, r²SCAN+SOC single point with band energies, 7 runs (9 atoms, 96 k-points): from 9 s (bands at 12 k-points) to 41 s (bands at 128 k-points) on 16 vCPUs (Intel Xeon), summing to 3.2 min.", "Our DFT code, HSE06+SOC single point with band energies, 2 runs (9 atoms, 30 k-points, light settings): 85 s (bands at 15 k-points) and 7.1 min (bands at 19 k-points) on 16 vCPUs (Intel Xeon).", "BoltzTraP2, band interpolation and Boltzmann transport (9 atoms, 8 bands, 527 irreducible k-points): 5 s on 4 vCPUs (AMD EPYC).", "BoltzTraP2, band interpolation and search for valleys (9 atoms, 8 bands, 527 irreducible k-points): 4 s on 4 vCPUs (AMD EPYC)."]}}